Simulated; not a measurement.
{"formula": "K2Te", "space_group": "Fm-3m", "property": "surface energy and band edges", "of": {"face": "(1 1 1)", "termination": "K, with Te at 1.17 Å beneath it as cut"}, "method": {"name": "r²SCAN+rVV10 on a slab, with HSE06 for the band edges that are marked so", "program": "dft", "known_error": "In our tests on ten faces, ionisation energies were on average 0.4 eV off in HSE06 and 0.8 in r²SCAN, and up to 1.1 and 1.7 too low (MgO), and seven faces' affinities 0.3 and 0.4 eV off on average, and up to 0.9 and 1.2; the surface energy is untested."}, "notes": ["The cut breaks 7.0 K–Te (3.52 Å) bonds per nm², for the two new faces together.", "The slab is bare and stoichiometric. A learned potential (PET-OMat) chose its cut and starting positions, from which r²SCAN+rVV10 relaxed it, with its middle held. A reconstruction may have been missed.", "The remaining notes are on the crystal's structure and ground state.", "The gap in r²SCAN+rVV10 is typically 20 to 30% too narrow, by our tests.", "With spin–orbit coupling a gap in r²SCAN+rVV10 is usually too narrow, so it needn't be nearer the real one than the gap without."], "structure": {"cell": {"a": 8.12}, "sites": [["K", "8c", 0.25, 0.25, 0.25], ["Te", "4a", 0, 0, 0]], "relaxed_in": "r²SCAN+rVV10", "starting_structure": "a measured one from the Crystallography Open Database", "slab": {"atoms": 15, "thickness_A": 23.4, "surface_cell": {"a": 5.74, "b": 5.74, "gamma": 120.0}}}, "values": {"surface_energy_J_per_m2": 0.21, "ionisation_energy_eV": 3.77, "electron_affinity_eV": 1.23, "ionisation_energy_hse06_eV": 4.04, "electron_affinity_hse06_eV": 1.04, "gap_at_face_eV": 2.54, "tensile_surface_stress_averaged_over_directions_N_per_m": 0.3, "outer_atoms_move_out_from_slab_middle_A": {"K": -0.05}}, "ground_state": {"method": "r²SCAN+rVV10", "program": "dft", "energy_above_hull_meV_per_atom": 0, "magnetic_order": "none"}, "notes_on_the_results": {"notes": ["The values leave out spin–orbit coupling, which takes the crystal's gap from 2.54 to 2.33 eV, and can move both band edges."]}, "run_times": {"this_property": ["The learned potential PET-OMat, first guess at the structure, which DFT may not use (3 atoms): 9 s on 4 vCPUs (AMD EPYC).", "The learned potential PET-OMat, screening and relaxations of candidate slabs, 3 runs (at most 128 atoms): from 20 s (1 face) to 1.9 min (8 faces) on 16 vCPUs, summing to 2.9 min.", "r²SCAN+rVV10 relaxation in a fixed cell (9 atoms, 9 k-points, cell with vacuum, 3 steps): 12 s on 4 vCPUs (AMD EPYC).", "r²SCAN+rVV10 relaxation in a fixed cell, 7 runs (cell with vacuum): from 8 s (15 atoms, 9 k-points, 2 steps) to 27 s (33 atoms, 9 k-points, 4 steps) on 16 vCPUs (AMD EPYC), summing to 2.1 min.", "r²SCAN+rVV10 single point, 12 runs: from 7 s (3 atoms, 96 k-points) to 31 s (30 atoms, 3 k-points, cell with vacuum) on 4 vCPUs (AMD EPYC), summing to 3.2 min.", "r²SCAN+rVV10 single point, 4 runs (8 k-points, cell with vacuum): from 18 s (24 atoms) to 34 s (42 atoms) on 16 vCPUs (AMD EPYC), summing to 1.7 min.", "r²SCAN+rVV10 single point with band energies, 4 runs (cell with vacuum): from 8 s (15 atoms, 16 k-points, bands at 12 k-points) to 77 s (42 atoms, 8 k-points, bands at 18 k-points) on 16 vCPUs (AMD EPYC), summing to 2.8 min.", "r²SCAN+rVV10 single point with band energies (3 atoms, 4×4×4 k-mesh, bands at 1 k-point): 5 s on 4 vCPUs (AMD EPYC).", "HSE06 single point with band energies (3 atoms, 4×4×4 k-mesh, bands at 1 k-point): 6 s on 16 vCPUs (AMD EPYC).", "HSE06 single point, 4 runs (cell with vacuum): from 12 s (9 atoms, 9 k-points) to 53 s (30 atoms, 3 k-points) on 16 vCPUs (AMD EPYC), summing to 2.0 min.", "Together these used 3.3 vCPU-hours.", "These runs were for 4 cuts of its faces together."]}}